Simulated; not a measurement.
{"formula": "CeNi4PdH7", "space_group": "F-43m", "property": "relaxed structure and formation energy", "method": {"name": "r²SCAN", "program": "dft", "known_error": "On compounds other than oxides and halides in our tests, it missed measured formation enthalpies by 0.06 eV per atom and volumes by 1.6% on average. Its competing phases and elements may have used any of our builds. Put on one zero, their energies agreed within 0.13 meV per atom in nine of ten, but about one magnetic run in fifty ended in another state."}, "notes": ["A learned potential took the relaxation's first steps, and DFT finished it. No distortion of lower symmetry was looked for, except any that an order of spins or orbitals brings, so the crystal may be unstable against one.", "The hull is built from a list of measured and predicted phases of these elements, in the same method. Most of those were relaxed by a learned potential and then loosely by DFT, which in a few left the potential's cell as it was.", "In our tests the cohesive energies of 22 transition metals missed by 0.4 eV per atom on average, and a compound carries its elements' errors in proportion.", "The states at the Fermi level are averaged over about 0.1 eV.", "The formation energy leaves out zero-point energy, which matters with so much hydrogen.", "A label such as H1 counts that element's sites, in the structure's order.", "Our list of phases has no other structure of this formula, so none was compared.", "r²SCAN leaves the 4f electron of trivalent Ce at the Fermi level, which can make an insulator a metal. A partly filled 4f shell has several states in r²SCAN, and a calculation can end in one that is up to 0.1 eV per atom above the lowest.", "r²SCAN can give a metal moments that are too large, or that the real one lacks, and can choose the wrong order.", "The moment on Ce is the spin alone, without the orbital moment, which opposes the spin and is usually larger."], "caution": "Some of these results are doubtful; see the notes after them.", "values": {"formation_energy_eV_per_atom": -0.276, "energy_above_hull_meV_per_atom": 32, "cohesive_energy_eV_per_atom": 3.59, "band_gap_eV": 0.0, "states_at_fermi_level_per_eV_per_atom": 0.22, "unenhanced_sommerfeld_coefficient_mJ_per_K2_per_mol_of_atoms": 0.51, "density_g_per_cm3": 7.55, "volume_Å3_per_atom": 8.27, "magnetic_order": "ferromagnetic", "kind_of_order_is_decided_in_this_method": false, "net_moment_μB_per_formula_unit": 0.96, "dimensions_of_bonding": 3, "is_polar": false, "nearest_neighbours_Å": {"Ni–H": 1.63, "Pd–H": 1.89, "Ce–H": 2.67}, "neighbours": {"Ce": "12 H at 2.67 Å, 12 Ni at 3.13 Å and 4 Pd at 3.27 Å [CeH₁₂ cuboctahedron]", "Ni": "4 H (1 at 1.63 and 3 at 1.64 Å), 6 Ni (3 at 2.66 and 3 at 2.68 Å), 3 Pd at 3.13 Å and 3 Ce at 3.13 Å [NiH₄ tetrahedron]", "Pd": "6 H at 1.89 Å, 12 Ni at 3.13 Å and 4 Ce at 3.27 Å [PdH₆ octahedron]", "H1": "4 Ni at 1.63 Å", "H2": "2 Ni at 1.64 Å (110° apart), 1 Pd at 1.89 Å and 2 Ce at 2.67 Å"}, "lowest_mixture_of_other_formulas": [{"formula": "CeNi2H6", "space_group": "P6/mmm", "share_of_atoms": 0.692, "formation_energy_eV_per_atom": -0.421, "structure_is_from": "Alexandria"}, {"formula": "PdH", "space_group": "F-43m", "share_of_atoms": 0.154, "formation_energy_eV_per_atom": -0.11, "structure_is_from": "OQMD"}, {"formula": "Ni", "share_of_atoms": 0.154}], "energy_above_that_mixture_meV_per_atom": 32}, "structure": {"cell": {"a": 7.547}, "sites": [["Ce", "4a", 0, 0, 0], ["Ni", "16e", 0.6244, 0.6244, 0.6244], ["Pd", "4c", 0.25, 0.25, 0.25], ["H", "4b", 0.5, 0.5, 0.5], ["H", "24g", 0, 0.25, 0.25]], "relaxed_in": "r²SCAN", "before_relaxation": {"source": "a calculated one, made by putting other elements into a structure from the Materials Project or the Crystallography Open Database and relaxing it with the learned potential PET-OMat", "space_group": "F-43m", "cell": {"a": 7.545}, "sites": [["Ce", "4a", 0, 0, 0], ["Ni", "16e", 0.6255, 0.6255, 0.6255], ["Pd", "4c", 0.25, 0.25, 0.25], ["H", "4b", 0.5, 0.5, 0.5], ["H", "24g", 0.0032, 0.25, 0.25]]}}, "notes_on_the_results": {"notes": ["Another state ties with parallel spins, which are shown by convention.", "Through its 12 H, Ce shares faces with 4 Pd, edges with 12 Ni, and corners with 12 Ce. Through its 4 H, Ni shares edges with 3 Ce, and corners with 6 Ni (Ni–H–Ni 109 to 110°) and 3 Pd. Through its 6 H, Pd shares faces with 4 Ce, and corners with 12 Ni.", "The formation energy is relative to fcc Ce, ferromagnetic fcc Ni, fcc Pd (ferromagnetic in r²SCAN, unlike the real metal; the moments lower that metal by about 10 meV per Pd atom) and H₂ molecules.", "The PdH in the mixture lies 51 meV per atom below a measured form, which is in space group Fm-3m (COD 1539199).", "The magnetic order is undecided, since the lowest states are too close to rank with confidence.", "It has no gap, as the valence and conduction bands overlap, by at least 0.28 eV."]}, "run_times": {"relaxation_and_ground_state": ["r²SCAN single point, 6 runs (13 atoms): from 9 s (7×7×7 k-mesh, light settings) to 43 s (1,024 k-points, spin-polarised) on 4 vCPUs (Intel Xeon), summing to 1.8 min.", "r²SCAN single point, 2 runs (spin-polarised): 55 s (52 atoms, 128 k-points, light settings) and 77 s (26 atoms, 512 k-points) on 16 vCPUs (Intel Xeon).", "r²SCAN relaxation (13 atoms, 7×7×7 k-mesh, spin-polarised, 6 steps): 12 s on 16 vCPUs (Intel Xeon).", "r²SCAN single point, 3 runs (13 atoms, spin-polarised): from 26 s (8×8×8 k-mesh, light settings) to 2.9 min (7×7×7 k-mesh, light settings) on 4 vCPUs (Intel Xeon), summing to 3.9 min.", "r²SCAN single point, 5 runs (26 atoms, spin-polarised, light settings): from 31 s to 2.2 min (both of those: 216 k-points) on 16 vCPUs (Intel Xeon), summing to 5.5 min.", "r²SCAN single point with band energies, 4 runs (13 atoms, 1,024 k-points, spin-polarised): from 6 s (bands at 72 k-points) to 17 s (bands at 19 k-points) on 16 vCPUs, summing to 51 s.", "Together these used 2.7 vCPU-hours."]}}